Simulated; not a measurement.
{"formula": "KLiSb2S4", "space_group": "Cmcm", "property": "Bader charges", "method": {"name": "r²SCAN, with Bader's analysis of the density", "program": "our DFT code", "known_error": "In our tests on over 100 crystals, our DFT code's and VASP's mean charges of an element differed by 0.01 e in the median, and by about 0.3 e at most, in perchlorates, where our DFT code's match a calculation with all the electrons."}, "notes": ["Sites are numbered by element in the order of the structure's list, and are given only where an element's atoms differ by 0.05 e or more.", "A Bader charge is not an oxidation state: in a salt it's usually smaller, and in an alloy it also counts how the atoms share the space.", "Our own script averages the atoms' charges, and gives any maximum of the density on a bond between two like atoms of a non-metal or metalloid to those atoms.", "The values leave out spin–orbit coupling.", "The remaining notes are on the crystal's structure and ground state.", "With spin–orbit coupling a gap in r²SCAN is usually too narrow, so it needn't be nearer the real one than the gap without."], "caution": "The crystal's structure or ground state is in some doubt; see the notes after the results.", "structure": {"cell": {"a": 4.003, "b": 13.42, "c": 14.034}, "sites": [["K", "4c", 0, 0.1056, 0.25], ["Li", "4c", 0, 0.8359, 0.25], ["Sb", "8f", 0, 0.3665, 0.0624], ["S", "4a", 0, 0, 0], ["S", "4c", 0, 0.4252, 0.25], ["S", "8f", 0, 0.2633, 0.6081]], "relaxed_in": "r²SCAN", "starting_structure": "a calculated one from the Alexandria database"}, "values": {"mean_charges_e": {"K": 0.83, "Li": 0.87, "Sb": 1.28, "S": -1.07}, "charges_of_unlike_sites_e": {"S1": -0.97, "S2": -1.22, "S3": -1.04}, "mean_basin_volumes_Å3": {"K": 21.2, "Li": 3.3, "Sb": 20.7, "S": 30.6}}, "ground_state": {"method": "r²SCAN", "program": "our DFT code", "energy_above_hull_meV_per_atom": 71, "magnetic_order": "none"}, "notes_on_the_results": {"notes": ["The remaining notes are on the crystal's structure and ground state.", "In r²SCAN, a gap as narrow as this crystal's is often half the real one, or less."]}, "run_times": {"this_property": ["Our DFT code, r²SCAN single point with Bader charges (16 atoms, 96 k-points): 42 s on 4 vCPUs (Intel Xeon)."]}}